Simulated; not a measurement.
{"formula": "BaP3", "space_group": "C2/m", "property": "point defect", "of": {"defect": "Se on P's site", "site": ["P", "8j", 0.0839, 0.2669, 0.7095]}, "method": {"name": "HSE06 supercell at one k-point, with the atoms held where r²SCAN+rVV10 left them after a search in PBEsol, and corrected for its size", "program": "VASP 6.6.1, with our DFT code for the band gap and the permittivities, and pydefect 0.10.1 for the correction", "known_error": "Twenty donors' levels were 0.13 eV from measured ones on average, but the eight deeper than 0.1 eV were 0.3 off and the worst 1.2."}, "notes": ["Only the nearest neighbours are listed, so longer bonds may be left out."], "caution": "Some of these results are doubtful; see the notes after them.", "structure": {"cell": {"a": 11.673, "b": 7.664, "c": 4.764, "beta": 112.63}, "sites": [["Ba", "4i", 0.1729, 0, 0.3139], ["P", "4i", 0.4079, 0, 0.0194], ["P", "8j", 0.0839, 0.2669, 0.7095]], "relaxed_in": "r²SCAN+rVV10", "starting_structure": "a calculated one from the Materials Project"}, "values": {"host_band_gap_eV": 1.17, "stable_charges": [1, -1], "further_charges_may_be_stable": true, "transition_levels": [{"charges": "+1/-1", "above_valence_band_eV": 0.98, "below_conduction_band_eV": 0.19}]}, "ground_state": {"method": "r²SCAN+rVV10", "program": "our DFT code", "energy_above_hull_meV_per_atom": 0, "magnetic_order": "none"}, "notes_on_the_results": {"notes": ["Charges from +1 to −1 were calculated, in a supercell of 48 atoms whose images lie 9.5 Å apart. There, at one mean-value k-point, away from Γ, VASP relaxed ten defect structures with PBEsol, and then, with r²SCAN+rVV10, the best at each charge that the defect held. A relaxation stops, often at its first step in the second functional, once it is predicted to gain under 4 meV more in the first or 8 meV in the second, and that gain is counted. One that runs out of steps may have up to 50 meV left. The size correction (after Kumagai and Oba) uses a static permittivity of 12.2 to 15.1 by axis. Of two sites it is on the one that is lowest at a charge of +1, by 0.82 eV in PBEsol. Its other charges were started only there, and on another site its levels may differ.", "VASP then ran HSE06 on three of the defect's structures and on the perfect cell, with the atoms held. Those are the states that were stable in r²SCAN or might become so, and the hybrid hasn't tested any other charge. The valence-band top is the perfect cell's highest level, moved by r²SCAN's step from its k-point to the true top, and the gap of 1.2 eV is HSE06's by our DFT code.", "As the Fermi level rises through the gap, the defect's charge goes from +1 to −1. (+1/−1) lies 0.98 eV above the valence-band top and 0.19 eV below the conduction-band bottom. It takes more than one electron at once, but there the charge 0 lies 0.03 eV higher, so near that a negative U isn't shown.", "Counting from the valence-band top, the study from r²SCAN+rVV10's energies, in the same gap, has (+1/0) at 0.93 eV; (0/−1) at 1.01 eV.", "At a charge of +1, it has 2 P at 2.34 Å, where P had 2 P at 2.19 Å. At a charge of −1, it has 1 P at 2.30 Å, where P had 2 P at 2.19 Å, and lies 0.4 Å off the site, and one P atom has moved 0.7 Å away from the defect's site.", "The remaining notes are on the crystal's structure and ground state.", "At its size, the gap in r²SCAN+rVV10 is typically 20 to 40% too narrow, by our tests, and can be under half the real one."]}, "run_times": {"this_property": ["Our DFT code, r²SCAN single point, 2 runs (8 atoms): 3 s (45 k-points) and 5 s (192 k-points) on 4 vCPUs (AMD EPYC).", "Our DFT code, r²SCAN single point with band energies (8 atoms, 120 k-points, bands at 188 k-points): 5 s on 16 vCPUs (AMD EPYC).", "Our DFT code, r²SCAN single point with band energies, 4 runs (8 atoms): from 4 s (120 k-points, bands at 17 k-points) to 5 s (96 k-points, bands at 4 k-points) on 4 vCPUs (AMD EPYC), summing to 19 s.", "Our DFT code, HSE06 single point with band energies (8 atoms, 90 k-points, bands at 4 k-points): 1.9 min on 16 vCPUs (Intel Xeon).", "Our DFT code, r²SCAN DFPT Γ-point phonons, permittivity and Born charges with their ground state (8 atoms, 120 k-points, further k-points of its own for the field's response): 40 s on 16 vCPUs (Intel Xeon).", "pydefect, finite-size charge corrections, 14 runs: 2 to 3 s each on 4 vCPUs (AMD EPYC), summing to 35 s.", "Its runs, timed or not, include those on the perfect crystal, and the semilocal search for the defect's structures."]}}